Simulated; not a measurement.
{"formula": "Gd2Au2Sn", "space_group": "P4/mbm", "property": "electric field gradients and quadrupole couplings", "method": {"name": "r²SCAN", "program": "dft", "known_error": "These runs use the DFT code's usual PAW data, as the ground state did."}, "notes": ["The gradients are for atoms at rest. Vzz is the tensor's principal value of largest size. A coupling is the size of eQVzz/h, for the isotope's tabulated quadrupole moment Q (Stone, IAEA, INDC(NDS)-0833, 2021).", "Spin–orbit coupling is left out, which can move the gradients at and beside Gd, Au and Sn. In our tests it moved some heavy elements' by next to nothing, and Bi's in Bi₂Se₃ by over half.", "The gradient at Gd is less sure than the known error says: in our tests on three metals, Gd's was 0.4 to 1.6 times the measured one.", "The remaining notes are on the crystal's structure and ground state.", "r²SCAN can choose the wrong magnetic order in a metal."], "caution": "Some of these results are doubtful; see the notes after them.", "values": {"sites": {"Gd": {"Vzz_1e21_V_per_m2": -9.71, "asymmetry": 0.98, "isotope": "155Gd", "quadrupole_coupling_size_MHz": 298, "highest_NQR_line_MHz": 171}, "Au": {"Vzz_1e21_V_per_m2": -14.0, "asymmetry": 1.0, "isotope": "197Au", "quadrupole_coupling_size_MHz": 185, "highest_NQR_line_MHz": 107}, "Sn": {"Vzz_1e21_V_per_m2": 2.65, "asymmetry": 0.0}}}, "structure": {"cell": {"a": 7.917, "c": 3.83}, "sites": [["Gd", "4g", 0.1717, 0.6717, 0], ["Au", "4h", 0.3736, 0.8736, 0.5], ["Sn", "2b", 0, 0, 0.5]], "relaxed_in": "r²SCAN", "starting_structure": "a calculated one from the Materials Project"}, "ground_state": {"method": "r²SCAN", "program": "dft", "energy_above_hull_meV_per_atom": 35, "magnetic_order": "antiferromagnetic"}, "notes_on_the_results": {"notes": ["By Löwdin's projections in the DFT code, Au's d orbitals hold 9.57 electrons, and dxy + dx²−y² − (dxz + dyz)/2 − dz² is +0.01, with z along the axis of Vzz. These counts move charge from anions to cations, so they compare only between sites with like neighbours, and to about 0.03 electron. A positive imbalance makes Vzz more positive, but uneven p orbitals, which aren't counted, often outweigh it.", "The gradient at Au is less sure than the known error says. Those of linear gold(I) were 11 to 38% too small, and those of square-planar gold(III) up to 1.9 mm/s off, most of all where the measured one is near zero.", "At Gd and Sn, a coarser mesh of k-points may change the gradient by up to a quarter, or by 0.04 × 10²¹ V/m² where it is small.", "The gradients are those of the magnetic state, whose order, uneven filling of the orbitals or slight distortion can give a site a gradient or an asymmetry that the structure's symmetry forbids. Where it makes a site's atoms differ, the largest is given. Vzz runs from +2.48 to +2.65 at Sn. An NQR line leaves out the hyperfine field of that order, which would split it.", "Where the asymmetry is near 1, Vzz's sign and axis say little.", "The remaining notes are on the crystal's structure and ground state.", "In its magnetic order, a distortion shifts atoms by up to 0.01 Å, which is averaged out in the structure that is given."]}, "run_times": {"this_property": ["r²SCAN single point with electric field gradients (20 atoms, 384 k-points, spin-polarised): 3.8 min on 16 vCPUs (Intel Xeon).", "r²SCAN single point with electric field gradients on a coarser k-mesh as a check (20 atoms, 256 k-points, spin-polarised): 3.3 min on 16 vCPUs (Intel Xeon).", "r²SCAN single point (20 atoms, 256 k-points, spin-polarised): 92 s on 16 vCPUs (AMD EPYC).", "Together these used 2.3 vCPU-hours."]}}